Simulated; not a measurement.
{"formula": "CuGaSe2", "space_group": "I-42d", "property": "Seebeck coefficient against doping and temperature", "of": {"carriers": "electrons"}, "method": {"name": "Boltzmann equation at a constant relaxation time, on r²SCAN's bands with spin–orbit coupling", "program": "The DFT code and BoltzTraP2 26.3.1", "known_error": "In our tests on 18 doped crystals with gaps under 1 eV in r²SCAN, it missed 76 measured coefficients by 24 μV/K in the median, and nine in ten by under 100."}, "notes": ["BoltzTraP2 interpolated the bands from 160 k-points that symmetry leaves distinct, and misses further points near the edges by about 1 meV.", "The undoped values hang on the gap, and the coefficient above all on the assumption that electrons and holes have the same relaxation time. At 300 and 600 K they hold only for a perfect crystal, since a real one's defects can outnumber so few carriers. At 300 K the coefficient can be tens of μV/K off, since the sums count no state over 18 kT from the Fermi level.", "Each mass is that of one parabolic band with as many electrons and the same conductivity or Seebeck coefficient. Those are of the electrons alone, and count the undoped crystal's own among them.", "The values without an axis are for grains of all orientations side by side.", "While one sign of carrier conducts, the coefficient depends on how the relaxation time changes with energy, and not on its length. The second set of values has scattering in proportion to the density of states, which in doped crystals missed measurements by more, nearly always falling short, and sometimes had the wrong sign.", "Doping only moves the Fermi level in the static crystal's bands, which is crude at 10²¹ per cm³. Phonon drag and polarons are left out, and whether the crystal can be so doped or so heated isn't calculated.", "The remaining notes are on the crystal's structure and ground state.", "r²SCAN puts Cu's and Ag's filled d levels too high, so such a compound's gap is typically 0.6 to 1.1 eV too narrow, and can close."], "caution": "Some of these results are doubtful; see the notes after them.", "values": {"net_doping_per_cm3": [1e+18, 1e+19, 1e+20, 1e+21], "seebeck_coefficient_microvolt_per_K": {"300 K": [-184, -61, null, null], "600 K": [-275, -116, null, null], "900 K": [-263, -163, -70, null]}, "seebeck_coefficient_with_scattering_by_density_of_states_microvolt_per_K": {"300 K": [-129, -22, null, null], "600 K": [-208, -56, null, null], "900 K": [-231, -90, 4, null]}, "seebeck_coefficient_by_axis_microvolt_per_K": {"a": {"300 K": [-184, -61, null, null], "600 K": [-276, -117, null, null], "900 K": [-264, -164, -71, null]}, "c": {"300 K": [-182, -60, null, null], "600 K": [-274, -115, null, null], "900 K": [-260, -161, -67, null]}}, "conductivity_over_relaxation_time_1e18_per_ohm_m_s": {"300 K": [0.3, 2.3, null, null], "600 K": [0.26, 2.1, null, null], "900 K": [0.34, 2.0, 11, null]}, "conductivity_over_relaxation_time_by_axis_1e18_per_ohm_m_s": {"a": {"300 K": [0.29, 2.3, null, null], "600 K": [0.25, 2.1, null, null], "900 K": [0.33, 1.9, 11, null]}, "c": {"300 K": [0.32, 2.4, null, null], "600 K": [0.27, 2.2, null, null], "900 K": [0.35, 2.0, 12, null]}}, "undoped_seebeck_coefficient_microvolt_per_K": {"300 K": -693, "600 K": -350, "900 K": -226}, "undoped_seebeck_coefficient_with_scattering_by_density_of_states_microvolt_per_K": {"300 K": -899, "600 K": -436, "900 K": -275}, "undoped_seebeck_coefficient_by_axis_microvolt_per_K": {"a": {"300 K": -731, "600 K": -355, "900 K": -228}, "c": {"300 K": -627, "600 K": -342, "900 K": -222}}, "undoped_conductivity_over_relaxation_time_1e18_per_ohm_m_s": {"300 K": 3e-05, "600 K": 0.019, "900 K": 0.21}, "undoped_conductivity_over_relaxation_time_by_axis_1e18_per_ohm_m_s": {"a": {"300 K": 2.8e-05, "600 K": 0.018, "900 K": 0.21}, "c": {"300 K": 3.3e-05, "600 K": 0.02, "900 K": 0.22}}, "undoped_carriers_of_each_sign_per_cm3": {"300 K": 83000000000000.0, "600 K": 6.3e+16, "900 K": 8.4e+17}, "fermi_level_above_the_conduction_band_bottom_eV": {"300 K": [0.03, 0.17, null, null], "600 K": [-0.03, 0.15, null, null], "900 K": [-0.07, 0.12, 0.49, null]}, "conductivity_mass_in_electron_masses": {"300 K": [0.095, 0.12, null, null], "600 K": [0.11, 0.13, null, null], "900 K": [0.13, 0.14, 0.25, null]}, "seebeck_mass_in_electron_masses": {"300 K": [0.083, 0.096, null, null], "600 K": [0.09, 0.1, null, null], "900 K": [0.1, 0.11, 0.17, null]}, "highest_power_factor_over_relaxation_time_1e10_W_per_m_K2_s": {"300 K": 1.1, "600 K": 2.9, "900 K": 5.6}, "doping_at_that_power_factor_per_cm3": {"300 K": 2e+18, "600 K": 7e+18, "900 K": 1e+20}, "seebeck_coefficient_at_that_power_factor_microvolt_per_K": {"300 K": -134, "600 K": -133, "900 K": -70}, "with_a_coefficient_of_at_least_100_microvolt_per_K": {"highest_power_factor_over_relaxation_time_1e10_W_per_m_K2_s": {"900 K": 5.4}, "doping_at_that_power_factor_per_cm3": {"900 K": 2e+19}, "seebeck_coefficient_at_that_power_factor_microvolt_per_K": {"900 K": -123}}, "gap_of_these_bands_eV": 0.54}, "structure": {"cell": {"a": 5.608, "c": 11.097}, "sites": [["Cu", "4a", 0, 0, 0], ["Ga", "4b", 0, 0, 0.5], ["Se", "8d", 0.2464, 0.25, 0.125]], "relaxed_in": "r²SCAN", "starting_structure": "a measured one from the Crystallography Open Database"}, "ground_state": {"method": "r²SCAN", "program": "dft", "energy_above_hull_meV_per_atom": 0, "magnetic_order": "none"}, "notes_on_the_results": {"notes": ["The undoped crystal's own electrons and holes change the coefficient by 10 μV/K or more up to 10¹⁸ per cm³ at 900 K, and the second set's often at heavier doping and lower temperature too. Those values hang on the gap, and on giving electrons and holes the same relaxation time. r²SCAN usually makes a gap too narrow. HSE06 gives these bands a gap of 1.30 eV.", "The bands have a gap of 0.54 eV, against a gap of 0.57 eV without spin–orbit coupling.", "Within 0.3 eV of their bottom, the conduction bands have minima at Γ (one valley).", "A null Seebeck coefficient at one doping is where the Fermi level would lie over 0.5 eV beyond the gap, which wasn't calculated.", "The highest power factor is sought among the dopings of 10¹⁷ to 10²¹ per cm³ that give the coefficient the carriers' own sign, and leave the Fermi level within 0.5 eV of the gap. At 900 K it is still rising at one of those limits. At 900 K its coefficient is under 100 μV/K in size, so the carriers' own conduction of heat would leave a poor thermoelectric."]}, "run_times": {"this_property": ["r²SCAN+SOC single point with band energies, 4 runs (8 atoms, 5×5×5 k-mesh): from 20 s (bands at 16 k-points) to 46 s (bands at 76 k-points) on 16 vCPUs (AMD EPYC), summing to 2.2 min.", "BoltzTraP2, band interpolation and Boltzmann transport (8 atoms, 12 bands, 160 irreducible k-points): 10 s on 4 vCPUs (Intel Xeon).", "BoltzTraP2, band interpolation and search for valleys (8 atoms, 12 bands, 160 irreducible k-points): 10 s on 4 vCPUs (Intel Xeon).", "Together these used 37 vCPU-minutes."]}}